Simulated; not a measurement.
{"series": "Exchange of X in CuX2 with HF, in the gas", "what_changes": "the ligand X", "about": "These values are gathered from the members' own records, and the series may have further members that aren't given here. A pair of members is compared in the methods that have both. The methods disagree on it if two put it in opposite orders, each by more than any stated margin, and it's otherwise too close to tell if one is within that margin. Signs are counted likewise. A percentage is null where the mean size is within the margin. Agreement between methods doesn't show that they're right.", "quantities": [{"quantity": "the reaction's enthalpy at 298 K, in kJ/mol", "methods_and_checks": ["Single points, in Gaussian bases, on PBE0-D3(BJ) structures, with shared vibrational and spin–orbit terms. CCSD(T) is in a triple-zeta basis, with MP2's correction to quadruple zeta. A member may never have been made. The check that follows covers only the members that are marked as within it. On 30 measured exchange enthalpies (nearly all the mean, per ligand, of replacing all of a centre's halides, methyls or hydrides with HF or water), ωB97M-V is off by a mean of 5 kJ/mol (11%), and passes the marks that were set beforehand."], "members": [{"member": "Cu(acac)2 (X = acac, acetylacetonato)", "ωB97M-V": 71.6, "PBE0-D3(BJ)": 68.3, "r²SCAN-D4": 72.8, "ωB97M(2)": 81.3}, {"member": "Cu(hfac)2 (X = hfac, hexafluoroacetylacetonato)", "ωB97M-V": 98.3, "PBE0-D3(BJ)": 97.4, "r²SCAN-D4": 103.6, "ωB97M(2)": 108.2}, {"member": "Cu(thd)2 (X = thd, 2,2,6,6-tetramethyl-3,5-heptanedionato)", "ωB97M-V": 74.6, "PBE0-D3(BJ)": 71.0, "r²SCAN-D4": 75.0, "ωB97M(2)": 84.3}, {"member": "Cu(dmap)2 (X = dmap, 1-dimethylamino-2-propoxo)", "ωB97M-V": 46.9, "PBE0-D3(BJ)": 43.9, "r²SCAN-D4": 50.5, "ωB97M(2)": 60.2}], "agreement": {"margin": 4.0, "all methods": {"on_each_member's_sign": {"agree": 4, "disagree": 0}, "on_each_pair's_order": {"agree": 5, "disagree": 0, "too_close_to_tell": 1}}, "PBE0-D3(BJ) against ωB97M-V": {"on_each_member's_sign": {"agree": 4, "disagree": 0}, "on_each_pair's_order": {"agree": 5, "disagree": 0, "too_close_to_tell": 1}, "mean_difference": -2.7, "mean_absolute_difference_as_percent_of_the_mean_size": 3.7, "mean_absolute_difference_in_changes_between_members_as_percent_of_their_mean_size": 5.3}, "r²SCAN-D4 against ωB97M-V": {"on_each_member's_sign": {"agree": 4, "disagree": 0}, "on_each_pair's_order": {"agree": 5, "disagree": 0, "too_close_to_tell": 1}, "mean_difference": 2.63, "mean_absolute_difference_as_percent_of_the_mean_size": 3.6, "mean_absolute_difference_in_changes_between_members_as_percent_of_their_mean_size": 10.9}, "ωB97M(2) against ωB97M-V": {"on_each_member's_sign": {"agree": 4, "disagree": 0}, "on_each_pair's_order": {"agree": 5, "disagree": 0, "too_close_to_tell": 1}, "mean_difference": 10.7, "mean_absolute_difference_as_percent_of_the_mean_size": 14.6, "mean_absolute_difference_in_changes_between_members_as_percent_of_their_mean_size": 7.0}}}, {"quantity": "the saddle point's enthalpy over the separate reactants at 298 K, in kJ/mol", "methods_and_checks": ["Single points, in Gaussian bases, on PBE0-D3(BJ) structures, with shared vibrational and spin–orbit terms. CCSD(T) is in a triple-zeta basis, with MP2's correction to quadruple zeta. A member may never have been made. The check that follows covers only the members that are marked as within it. A check on 9 measured activation energies (of β-hydride elimination from alkyls of B, Al and Ga, and of the decay of SiH4, Si2H6 and GeH4) missed its marks, as only 5 gave a saddle in PBE0. With ωB97M-V added for such saddles, 9 of the same cases give one, and ωB97M-V is off by a mean of 10 kJ/mol (6.3%), and most on Si2H6, whose saddle lies under its products. Its changes between like molecules are 83% off, and too few are clear for a verdict. Any complex of the two reactants isn't calculated here. Where a Lewis acid meets a base such as NH3 or H2O, the barrier from their complex can be higher by 100 kJ/mol or more."], "members": [{"member": "Cu(acac)2 (X = acac, acetylacetonato)", "note": "In enthalpy the saddle lies below the separate products, so parting those takes more than this barrier.", "ωB97M-V": 12.3, "PBE0-D3(BJ)": 11.2, "r²SCAN-D4": 6.9, "ωB97M(2)": 19.6}, {"member": "Cu(thd)2 (X = thd, 2,2,6,6-tetramethyl-3,5-heptanedionato)", "note": "PBE0-D3(BJ) gave no saddle here that could be followed down to both sides, so for this barrier the structures and vibrations of the saddle and the reactants are ωB97M-V's. In enthalpy the saddle lies below the separate products, so parting those takes more than this barrier.", "ωB97M-V": 6.8, "PBE0-D3(BJ)": 5.5, "r²SCAN-D4": 1.3, "ωB97M(2)": 16.4}, {"member": "Cu(dmap)2 (X = dmap, 1-dimethylamino-2-propoxo)", "note": "The saddle lies below the separate reactants, which first bind to each other. In enthalpy the saddle lies below the separate products, so parting those takes more than this barrier.", "ωB97M-V": -60.4, "PBE0-D3(BJ)": -56.8, "r²SCAN-D4": -62.4, "ωB97M(2)": -52.4}], "agreement": {"margin": 4.0, "all methods": {"on_each_member's_sign": {"agree": 2, "disagree": 0, "too_close_to_tell": 1}, "on_each_pair's_order": {"agree": 2, "disagree": 0, "too_close_to_tell": 1}}, "PBE0-D3(BJ) against ωB97M-V": {"on_each_member's_sign": {"agree": 3, "disagree": 0}, "on_each_pair's_order": {"agree": 3, "disagree": 0}, "mean_difference": 0.4, "mean_absolute_difference_as_percent_of_the_mean_size": 7.5, "mean_absolute_difference_in_changes_between_members_as_percent_of_their_mean_size": 6.7}, "r²SCAN-D4 against ωB97M-V": {"on_each_member's_sign": {"agree": 2, "disagree": 0, "too_close_to_tell": 1}, "on_each_pair's_order": {"agree": 3, "disagree": 0}, "mean_difference": -4.3, "mean_absolute_difference_as_percent_of_the_mean_size": 16.2, "mean_absolute_difference_in_changes_between_members_as_percent_of_their_mean_size": 4.8}, "ωB97M(2) against ωB97M-V": {"on_each_member's_sign": {"agree": 3, "disagree": 0}, "on_each_pair's_order": {"agree": 2, "disagree": 0, "too_close_to_tell": 1}, "mean_difference": 8.3, "mean_absolute_difference_as_percent_of_the_mean_size": 31.3, "mean_absolute_difference_in_changes_between_members_as_percent_of_their_mean_size": 3.2}}}]}